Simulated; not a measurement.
{"formula": "Mn2Pd9Au", "space_group": "P4/mmm", "property": "magnetocrystalline anisotropy and orbital moments", "method": {"name": "r²SCAN with spin–orbit coupling, in the projected form, by second variation, summed by tetrahedra", "program": "dft", "known_error": "On 20 ferromagnetic metals in our tests, given their measured structures and orders, it had the measured easy direction for 16 and the anisotropy constant within a factor of two for 10, but another order can reverse its sign. r²SCAN has no unique form for spins that can tilt. On 60 random magnets with small cells, in the DFT code but with smearing, older PAW data and coarser k-meshes, the spin–orbit part in its multicollinear form, which we trust less, differed from the projected form's by a median of 21%, and had the other sign for 6. In the projected form, second variation came within 10% of self-consistent runs for 56 of the 58 of those that had both."}, "notes": ["The anisotropy is for 0 K, and includes the dipolar energy. We haven't tested the orbital moments against measurements.", "An element's sites are numbered as they come in the structure.", "The remaining notes are on the crystal's structure and ground state.", "r²SCAN can give a metal moments that are too large, or that the real one lacks, and can choose the wrong order."], "structure": {"cell": {"a": 3.918, "c": 11.801}, "sites": [["Mn", "2g", 0, 0, 0.335], ["Pd", "1c", 0.5, 0.5, 0], ["Pd", "2e", 0, 0.5, 0.5], ["Pd", "2h", 0.5, 0.5, 0.3363], ["Pd", "4i", 0, 0.5, 0.1722], ["Au", "1a", 0, 0, 0]], "relaxed_in": "r²SCAN", "starting_structure": "a calculated one from the Alexandria database"}, "values": {"anisotropy_constant_MJ_per_m3": -0.45, "anisotropy_energy_meV_per_magnetic_atom": -0.25, "easy_plane_at_right_angles_to": "c", "direction_is_clear_of_the_k_point_error": true, "orbital_moments_μB": {"spins along c": {"Mn": 0.013, "Pd2": 0.024, "Pd3": 0.018, "Pd4": 0.017}, "spins along a": {"Mn": 0.013, "Pd2": 0.021, "Pd3": 0.021, "Pd4": 0.014}}}, "ground_state": {"method": "r²SCAN", "program": "dft", "energy_above_hull_meV_per_atom": 5, "magnetic_order": "antiferromagnetic"}, "notes_on_the_results": {"notes": ["In the calculated order, spins are parallel out to 7.84 Å, and opposed in all of the Mn–Mn pairs at 7.91 Å and in none at 8.76 Å. The real crystal's pattern can be another.", "Spin–orbit coupling is added to the collinear state by second variation. In r²SCAN the spin moments within atomic spheres are Mn ±4.19, Pd2 ±0.28, Pd3 ±0.27, Pd4 ±0.19 μB.", "The spins lie in the plane at right angles to c. Along c they cost 0.254 meV per magnetic atom more, so K = −0.45 MJ/m³, to within about 0.07 from the k-points and how they are summed.", "In meV per magnetic atom, the energy along a less that along c is made of −0.033 from spin–orbit coupling in second variation with smearing, −0.078 from removing the smearing and −0.143 from the dipolar fields between the atoms (without a sample's shape). Half the change in each element's spin–orbit energy is Mn −0.013, Pd +0.017, Au −0.018. That splits what two elements cause together equally between them, and would add up to the first part if second order were exact. Here the shares add up to −0.014, which is far from it, so they are at best a rough guide to which element causes the anisotropy.", "Orbital moments are means over a site's atoms, projected on orthogonalised (Löwdin) atomic orbitals, in second variation, and positive where parallel to the atom's spin.", "The dipolar part is summed over the spin density of the run without spin–orbit coupling. It leaves out each atom's field on itself, taking an atom to be all the points that lie nearest to it. With touching spheres as the atoms, it would be −0.144 meV per magnetic atom, in place of −0.143.", "In its projected form, r²SCAN sees the spin density only along the direction that is being tested, so a tilt of the spins away from that direction has no exchange field.", "By the DFT code's own check, second variation's spin–orbit part may be off even in sign, through terms of higher order in the coupling or too coarse a k-mesh.", "The finest k-mesh has 2,646 points. The directions' energies are summed on it by tetrahedra, which have no smearing but converge more slowly with the k-mesh. The density, the spin and orbital moments and the elements' shares have a Gaussian smearing of 0.1 eV. The PAW data and the cutoff, of 528 eV, are the defaults of the DFT code."]}, "run_times": {"this_property": ["r²SCAN single point (24 atoms, 98 k-points, spin-polarised): 57 s on 8 vCPUs (Intel Xeon).", "NumPy and SciPy, dipolar sum over the spin density: 16 s on 8 vCPUs (Intel Xeon).", "r²SCAN single point with force-theorem magnetic anisotropy, continued from the converged state, 3 runs (24 atoms, 98 k-points, spin-polarised): from 3.2 min to 19 min (2,646-point k-mesh for the non-self-consistent bands) on 8 vCPUs (Intel Xeon), summing to 31 min.", "Together these used 4.3 vCPU-hours."]}}